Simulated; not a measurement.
{"series": "Loss of OMe from Hf(OMe)Z3 as a radical, in the gas", "what_changes": "the ligand Z, which stays", "about": "These values are gathered from the members' own records, and the series may have further members that aren't given here. A pair of members is compared in the methods that have both. The methods disagree on it if two put it in opposite orders, each by more than any stated margin, and it's otherwise too close to tell if one is within that margin. Signs are counted likewise. A percentage is null where the mean size is within the margin. Agreement between methods doesn't show that they're right.", "quantities": [{"quantity": "the reaction's enthalpy at 298 K, in kJ/mol", "methods_and_checks": ["Single points, in Gaussian bases, on PBE0-D3(BJ) structures, with shared vibrational and spin–orbit terms. CCSD(T) is in a triple-zeta basis, with MP2's correction to quadruple zeta. A member may never have been made. The check that follows covers only the members that are marked as within it. On 30 measured transition metals' bond enthalpies (nearly all to F, Cl or methyl, and none of them to Zr or Hf), ωB97M-V is off by a mean of 18 kJ/mol (4.8%), and passes the marks that were set beforehand."], "members": [{"member": "HfCl3(OMe) (Z = Cl)", "ωB97M-V": 506.0, "PBE0-D3(BJ)": 491.0, "r²SCAN-D4": 491.0, "ωB97M(2)": 515.4, "CCSD(T)": 525.0}, {"member": "Hf(NMe2)3(OMe) (Z = NMe2, dimethylamido)", "ωB97M-V": 503.1, "PBE0-D3(BJ)": 478.7, "r²SCAN-D4": 476.3, "ωB97M(2)": 506.1, "CCSD(T)": 512.8}, {"member": "Hf(OMe)4 (Z = OMe, methoxo)", "ωB97M-V": 482.4, "PBE0-D3(BJ)": 461.8, "r²SCAN-D4": 458.7, "ωB97M(2)": 484.6, "CCSD(T)": 495.5}], "agreement": {"margin": 4.0, "all methods": {"on_each_member's_sign": {"agree": 3, "disagree": 0}, "on_each_pair's_order": {"agree": 2, "disagree": 0, "too_close_to_tell": 1}}, "PBE0-D3(BJ) against ωB97M-V": {"on_each_member's_sign": {"agree": 3, "disagree": 0}, "on_each_pair's_order": {"agree": 2, "disagree": 0, "too_close_to_tell": 1}, "mean_difference": -20.0, "mean_absolute_difference_as_percent_of_the_mean_size": 4.0, "mean_absolute_difference_in_changes_between_members_as_percent_of_their_mean_size": 39.8}, "r²SCAN-D4 against ωB97M-V": {"on_each_member's_sign": {"agree": 3, "disagree": 0}, "on_each_pair's_order": {"agree": 2, "disagree": 0, "too_close_to_tell": 1}, "mean_difference": -21.8, "mean_absolute_difference_as_percent_of_the_mean_size": 4.4, "mean_absolute_difference_in_changes_between_members_as_percent_of_their_mean_size": 50.0}, "ωB97M(2) against ωB97M-V": {"on_each_member's_sign": {"agree": 3, "disagree": 0}, "on_each_pair's_order": {"agree": 2, "disagree": 0, "too_close_to_tell": 1}, "mean_difference": 4.87, "mean_absolute_difference_as_percent_of_the_mean_size": 1.0, "mean_absolute_difference_in_changes_between_members_as_percent_of_their_mean_size": 30.5}, "CCSD(T) against ωB97M-V": {"on_each_member's_sign": {"agree": 3, "disagree": 0}, "on_each_pair's_order": {"agree": 2, "disagree": 0, "too_close_to_tell": 1}, "mean_difference": 13.9, "mean_absolute_difference_as_percent_of_the_mean_size": 2.8, "mean_absolute_difference_in_changes_between_members_as_percent_of_their_mean_size": 39.4}}}, {"quantity": "the length of the bond that breaks, in Å", "methods_and_checks": ["Relaxed in PBE0-D3(BJ), in the DFT code. On 33 measured gas-phase bond lengths, PBE0-D3(BJ) is off by a mean of 0.009 Å (0.5%), and passes the marks that were set beforehand."], "members": [{"member": "HfCl3(OMe) (Z = Cl)", "PBE0-D3(BJ)": 1.86}, {"member": "Hf(NMe2)3(OMe) (Z = NMe2, dimethylamido)", "PBE0-D3(BJ)": 1.928}, {"member": "Hf(OMe)4 (Z = OMe, methoxo)", "PBE0-D3(BJ)": 1.916}]}]}